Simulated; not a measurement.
{"formula": "Sr2InSnN", "space_group": "P2_1/m", "property": "electric field gradients and quadrupole couplings", "method": {"name": "r²SCAN+rVV10", "program": "dft", "known_error": "In our tests on 74 crystals, 83 quadrupole couplings of various elements lay typically 10% from the measured ones, and within 25% four times in five, though small ones can be far off."}, "notes": ["The gradients are for atoms at rest. Vzz is the tensor's principal value of largest size. A coupling is the size of eQVzz/h, for the isotope's tabulated quadrupole moment Q (Stone, IAEA, INDC(NDS)-0833, 2021). A site's number counts its element's sites in the structure's order.", "Spin–orbit coupling is left out, which can move the gradients at and beside In and Sn. In our tests it moved some heavy elements' by next to nothing, and Bi's in Bi₂Se₃ by over half."], "caution": "Some of these results are doubtful; see the notes after them.", "structure": {"cell": {"a": 7.392, "b": 4.355, "c": 8.838, "beta": 107.87}, "sites": [["Sr", "2e", 0.1777, 0.25, 0.3669], ["Sr", "2e", 0.1856, 0.25, 0.9649], ["In", "2e", 0.542, 0.25, 0.7557], ["Sn", "2e", 0.6945, 0.25, 0.3049], ["N", "2e", 0.8412, 0.25, 0.8341]], "relaxed_in": "r²SCAN+rVV10", "starting_structure": "a calculated one from the Open Quantum Materials Database"}, "values": {"sites": {"Sr1": {"Vzz_1e21_V_per_m2": -4.81, "asymmetry": 0.88, "isotope": "87Sr", "quadrupole_coupling_size_MHz": 35.5, "highest_NQR_line_MHz": 5.52}, "Sr2": {"Vzz_1e21_V_per_m2": 3.67, "asymmetry": 0.76, "isotope": "87Sr", "quadrupole_coupling_size_MHz": 27.1, "highest_NQR_line_MHz": 4.29}, "In": {"Vzz_1e21_V_per_m2": 28.4, "asymmetry": 0.27, "Vzz_axis": "along c", "isotope": "115In", "quadrupole_coupling_size_MHz": 531, "highest_NQR_line_MHz": 88.0}, "Sn": {"Vzz_1e21_V_per_m2": -3.65, "asymmetry": 0.48}, "N": {"Vzz_1e21_V_per_m2": 3.03, "asymmetry": 0.37, "isotope": "14N", "quadrupole_coupling_size_MHz": 1.5, "highest_NQR_line_MHz": 1.26}}}, "ground_state": {"method": "r²SCAN+rVV10", "program": "dft", "energy_above_hull_meV_per_atom": 59, "magnetic_order": "none"}, "notes_on_the_results": {"notes": ["By Löwdin's projections, In's p orbital along the axis of Vzz holds 0.55 electrons, and the two across it 0.68 each on average. These counts move charge from anions to cations, so they compare only between sites with like neighbours, and to about 0.03 electron. In our tests an imbalance of under 0.2 electron followed the gradient poorly.", "At Sr1, Sr2, Sn and N, a coarser mesh of k-points may change the gradient by up to a quarter, or by 0.04 × 10²¹ V/m² where it is small.", "Where the asymmetry is near 1, Vzz's sign and axis say little.", "The remaining notes are on the crystal's structure and ground state.", "The ground state's bands, in r²SCAN+rVV10, touch or overlap only slightly, and that functional can close a real gap."]}, "run_times": {"this_property": ["r²SCAN+rVV10 single point with electric field gradients, 2 runs (10 atoms): 21 s (700 k-points) and 36 s (1,512 k-points) on 16 vCPUs (AMD EPYC).", "r²SCAN+rVV10 single point (10 atoms, 320 k-points): 19 s on 16 vCPUs (AMD EPYC).", "Together these used 20 vCPU-minutes."]}}